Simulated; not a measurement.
{"formula": "Pb4Zr3TiO12", "space_group": "I4mm", "property": "phonon spectrum", "method": {"name": "harmonic phonons by finite displacements in r²SCAN", "program": "Our DFT code for the forces and phonopy 4.13 for the interpolation, with our own scripts for the force constants and sums", "known_error": "In our tests of r²SCAN, 11 of 136 crystals with a measured structure had an imaginary mode, and in 7 crystals whose lowest mode was at 20i to 73i cm⁻¹, VASP's lay within 9 cm⁻¹ of it."}, "notes": ["The force constants are from frozen waves at 4 distinct wavevectors, on a superlattice that is at least 14 Å across.", "The LO–TO splitting is from Born charges and ε∞ found by perturbation theory in our DFT code with r²SCAN.", "The optical frequencies at Γ are without the shift of the longitudinal modes.", "The zone's boundary is listed only where a wave doubles the cell.", "The dispersion's lines are in the reciprocal axes of the conventional cell, and run from Γ up to the wave that doubles the primitive cell. A point with * is interpolated, which is least sure for the lowest branches, and can make a real mode imaginary. At ζ = 0 the longitudinal modes have their shift for that direction.", "A negative frequency is an imaginary one.", "Wavevectors q are in the reciprocal axes of the conventional cell.", "The vibrations are calculated without spin–orbit coupling, which can shift them with such heavy atoms.", "The remaining notes are on the crystal's structure and ground state.", "The gap in r²SCAN is typically 20 to 30% too narrow, by our tests.", "With spin–orbit coupling a gap in r²SCAN is usually too narrow, so it needn't be nearer the real one than the gap without."], "caution": "Some of these results are doubtful; see the notes after them.", "structure": {"cell": {"a": 8.148, "c": 8.56}, "sites": [["Pb", "8c", 0.2385, 0.2385, 0], ["Zr", "2a", 0, 0, 0.2901], ["Zr", "4b", 0, 0.5, 0.2836], ["Ti", "2a", 0, 0, 0.774], ["O", "2a", 0, 0, 0.0598], ["O", "2a", 0, 0, 0.57], ["O", "4b", 0, 0.5, 0.0535], ["O", "8d", 0.2405, 0, 0.8204], ["O", "8d", 0.2511, 0, 0.3276]], "relaxed_in": "r²SCAN", "starting_structure": "an ordered model of a disordered alloy, made by putting other elements into a structure from the Materials Project or the Crystallography Open Database and relaxing it with the learned potential PET-OMat"}, "values": {"has_imaginary_modes": true, "most_imaginary_frequency_cm-1": -60, "most_imaginary_at": "Γ", "highest_frequency_cm-1": 835, "optical_frequencies_at_gamma_cm-1": [-60, -60, -16, -16, -16, 38, 53, 53, 54, 58, 58, 72, 72, 78, 144, 148, 148, 168, 190, 190, 194, 194, 205, 215, 219, 219, 252, 252, 254, 254, 276, 276, 280, 280, 281, 293, 305, 329, 329, 343, 371, 371, 408, 408, 431, 471, 471, 499, 539, 555, 555, 565, 602, 636, 772, 775, 820], "highest_longitudinal_frequency_at_gamma_cm-1": 835, "frequencies_at_zone_boundary_cm-1": {"q = (1/2, 1/2, 0)": [-41, -21, 24, 32, 39, 48, 62, 64, 68, 72, 73, 73, 82, 107, 133, 134, 138, 138, 148, 156, 165, 169, 190, 200, 200, 210, 213, 228, 234, 235, 252, 259, 260, 270, 277, 278, 284, 292, 295, 318, 325, 332, 334, 354, 374, 383, 427, 435, 461, 514, 517, 540, 559, 578, 594, 622, 733, 742, 779, 822], "q = (0, 0, 1)": [-34, 8, 8, 18, 18, 32, 61, 67, 67, 90, 92, 93, 100, 106, 106, 114, 114, 121, 121, 143, 145, 175, 175, 197, 197, 204, 224, 229, 229, 245, 245, 254, 254, 263, 269, 278, 297, 297, 297, 313, 322, 322, 346, 346, 386, 443, 450, 450, 474, 474, 506, 539, 554, 554, 560, 616, 711, 715, 791, 830], "q = (1/2, 0, 1/2)": [17, 25, 27, 39, 40, 46, 49, 54, 71, 75, 77, 80, 113, 116, 119, 122, 133, 136, 148, 157, 161, 167, 173, 187, 198, 201, 204, 218, 227, 236, 247, 252, 260, 263, 280, 289, 296, 300, 305, 307, 311, 327, 342, 354, 398, 412, 419, 424, 475, 482, 518, 554, 564, 582, 586, 626, 721, 756, 775, 825]}, "dispersion_cm-1": {"(ζ, 0, 0)": {"ζ = 0": [-60, -37, -16, -16, 0, 0, 0, 38, 50, 53, 54, 58, 58, 69, 72, 78, 108, 144, 148, 148, 168, 190, 194, 194, 205, 214, 215, 219, 249, 252, 254, 254, 276, 276, 280, 280, 281, 293, 305, 329, 329, 341, 343, 371, 405, 408, 413, 431, 471, 491, 499, 539, 555, 565, 602, 636, 682, 772, 775, 820], "ζ = 1/2*": [-13, 6, 25, 35, 35, 44, 52, 63, 70, 76, 77, 79, 84, 94, 124, 129, 134, 143, 155, 156, 157, 180, 181, 195, 196, 204, 207, 224, 233, 236, 249, 249, 264, 266, 282, 285, 286, 295, 306, 308, 311, 328, 338, 370, 383, 398, 424, 440, 475, 485, 524, 540, 555, 561, 596, 623, 709, 748, 783, 824], "ζ = 1": [-34, 8, 8, 18, 18, 32, 61, 67, 67, 90, 92, 93, 100, 106, 106, 114, 114, 121, 121, 143, 145, 175, 175, 197, 197, 204, 224, 229, 229, 245, 245, 254, 254, 263, 269, 278, 297, 297, 297, 313, 322, 322, 346, 346, 386, 443, 450, 450, 474, 474, 506, 539, 554, 554, 560, 616, 711, 715, 791, 830]}, "(ζ, ζ, 0)": {"ζ = 0": [-60, -37, -16, -16, 0, 0, 0, 38, 50, 53, 54, 58, 58, 69, 72, 78, 108, 144, 148, 148, 168, 190, 194, 194, 205, 214, 215, 219, 249, 252, 254, 254, 276, 276, 280, 280, 281, 293, 305, 329, 329, 341, 343, 371, 405, 408, 413, 431, 471, 491, 499, 539, 555, 565, 602, 636, 682, 772, 775, 820], "ζ = 1/4*": [-39, -31, 28, 37, 37, 44, 49, 50, 55, 65, 68, 70, 74, 89, 90, 98, 119, 149, 160, 171, 174, 181, 189, 194, 196, 200, 206, 224, 229, 240, 250, 254, 273, 273, 280, 283, 285, 302, 309, 315, 316, 335, 342, 363, 391, 396, 417, 435, 465, 505, 508, 540, 563, 564, 601, 629, 701, 765, 777, 821], "ζ = 1/2": [-41, -21, 24, 32, 39, 48, 62, 64, 68, 72, 73, 73, 82, 107, 133, 134, 138, 138, 148, 156, 165, 169, 190, 200, 200, 210, 213, 228, 234, 235, 252, 259, 260, 270, 277, 278, 284, 292, 295, 318, 325, 332, 334, 354, 374, 383, 427, 435, 461, 514, 517, 540, 559, 578, 594, 622, 733, 742, 779, 822]}, "(0, 0, ζ)": {"ζ = 0": [-60, -60, -16, -16, -16, 0, 0, 0, 38, 53, 53, 55, 58, 58, 72, 72, 78, 148, 148, 154, 169, 190, 190, 194, 194, 213, 215, 219, 219, 252, 252, 254, 254, 276, 276, 280, 280, 293, 305, 313, 329, 329, 371, 371, 408, 408, 429, 431, 471, 471, 499, 545, 555, 555, 602, 606, 704, 775, 781, 835], "ζ = 1/2*": [-21, -20, -20, 25, 25, 36, 60, 60, 60, 74, 76, 81, 82, 82, 84, 120, 120, 134, 134, 147, 157, 157, 176, 184, 191, 191, 204, 225, 225, 243, 243, 259, 259, 270, 273, 286, 300, 300, 305, 314, 320, 320, 357, 357, 409, 432, 432, 437, 472, 472, 500, 554, 554, 564, 584, 617, 718, 746, 790, 831], "ζ = 1": [-34, 8, 8, 18, 18, 32, 61, 67, 67, 90, 92, 93, 100, 106, 106, 114, 114, 121, 121, 143, 145, 175, 175, 197, 197, 204, 224, 229, 229, 245, 245, 254, 254, 263, 269, 278, 297, 297, 297, 313, 322, 322, 346, 346, 386, 443, 450, 450, 474, 474, 506, 539, 554, 554, 560, 616, 711, 715, 791, 830]}}, "density_of_states": {"bin_width_cm-1": 50, "percent_of_modes": [8, 12, 9, 10, 11, 11, 9, 3, 5, 3, 3, 6, 2, 0, 2, 3, 2], "percent_imaginary": 2.1}, "mean_frequency_cm-1": null, "zero_point_energy_meV_per_atom": null, "vibrational_entropy_J_per_K_mol_atoms": null, "isochoric_heat_capacity_J_per_K_mol_atoms": null}, "ground_state": {"method": "r²SCAN", "program": "our DFT code", "energy_above_hull_meV_per_atom": 40, "magnetic_order": "none"}, "notes_on_the_results": {"notes": ["There are imaginary modes at 3 of the 4 wavevectors that were calculated. The lowest calculated mode is 60i cm⁻¹ at Γ. It has 68% of its kinetic energy on O and 26% on Pb, and moves the atoms mostly perpendicular to c. O moves furthest. So the crystal would distort at 0 K, unless zero-point motion prevents it. Heat can make such a structure stable, which harmonic phonons can't show.", "The sums over the modes don't count as values, since they need every mode to be real. With every imaginary mode, which is 2.1% of all, taken as a real one of the same size, the sums over the zone give a mean frequency of 280 cm⁻¹, a zero-point energy of 52.1 meV per atom, and at 298 K an entropy of 28.9 and a heat capacity of 20.7 J/(K·mol of atoms). The lowest gap in the spectrum runs from 450 to 460 cm⁻¹.", "The remaining notes are on the crystal's structure and ground state.", "Another structure of this formula, one from the Materials Project in space group Pm, lies 9 meV per atom below the crystal."]}, "run_times": {"this_property": ["Our DFT code, r²SCAN single point (20 atoms, 4×4×4 k-mesh): 22 s on 4 vCPUs (AMD EPYC).", "Our DFT code, r²SCAN single point, 90 runs: from 9 s (20 atoms, 4×4×4 k-mesh) to 31 s (40 atoms, 32 k-points) on 16 vCPUs (AMD EPYC), summing to 32 min.", "Our DFT code, r²SCAN DFPT permittivity and Born charges with their ground state (20 atoms, 4×4×4 k-mesh, further k-points of its own for the field's response): 22 s on 16 vCPUs (AMD EPYC).", "phonopy, phonon spectrum and thermal properties from given force constants (20 atoms): 5 s on 4 vCPUs (Intel Xeon).", "phonopy, phonon density of states from given force constants (20 atoms): 2 s on 4 vCPUs (AMD EPYC).", "phonopy, phonon dispersion from given force constants (20 atoms): 1 s on 4 vCPUs (AMD EPYC).", "Together these used 8.6 vCPU-hours."]}}